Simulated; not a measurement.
{"formula": "NH4Ti(C2O4)2·2H2O", "space_group": "P6_422", "property": "magnetic ordering temperature, exchange couplings and magnons", "method": {"name": "r²SCAN+U+rVV10 (U = 1.4 eV on Ti) fit to collinear orders' energies, with a classical Monte Carlo", "program": "The DFT code and UppASD 6.0.2", "known_error": "On oxides and fluorides with a U it was mostly too low, and came within a quarter of the measured ordering temperature for 7 of 9 in our first test but only 1 of 11 in a second, where it gave 0.1 to 2 times the measured one, and it was far too high for a ferromagnetic iodide."}, "notes": ["The couplings are from the energies of collinear orders, with the relaxed crystal held. 12 runs were made, in cells of up to 144 atoms. The k-meshes have 8 to 27 points.", "The magnons are from linear spin-wave theory without anisotropy.", "The Curie–Weiss temperature is much rougher than an ordering temperature, and can have the wrong sign where couplings compete.", "A coupling's neighbours are the number of such pairs that an atom of its first site has, on average.", "With the same couplings, quantum spins S would have mean-field and Curie–Weiss temperatures (S + 1)/S times as large as these classical ones.", "With a U the couplings and magnons may still be too strong. Classical spins order too low, which can hide that in the temperature.", "The remaining notes are on the crystal's structure and ground state.", "r²SCAN+U+rVV10 can choose the wrong magnetic order, or give one to a crystal that really has none.", "A U can give moments to a compound with one d electron that really has none, as it does the metal SrVO₃, and VO₂, whose ions really pair."], "values": {"neel_temperature_K": 23, "mean_field_temperature_K": 36, "curie_weiss_temperature_K": -37, "model_keeps_the_order": true, "magnon_bandwidth_meV": 18, "fastest_magnon_speed_km_per_s": 10, "mean_spins_with_what_they_induce_μB": {"Ti": 1.0}, "chief_couplings": [{"pair": "Ti–Ti", "distance_Å": 5.74, "neighbours": 4, "spins": "opposed", "J_meV": -2.32}, {"pair": "Ti–Ti", "distance_Å": 8.51, "neighbours": 4, "spins": "parallel", "J_meV": -0.02}, {"pair": "Ti–Ti", "distance_Å": 8.51, "neighbours": 4, "spins": "opposed", "J_meV": -0.01}, {"pair": "Ti–Ti", "distance_Å": 8.89, "neighbours": 4, "spins": "parallel", "J_meV": -0.02}]}, "structure": {"cell": {"a": 8.891, "c": 10.885}, "sites": [["N", "3a", 0, 0, 0], ["H", "12k", 0.0261, 0.105, 0.721], ["H", "12k", 0.101, 0.3639, 0.8203], ["Ti", "3c", 0.5, 0, 0], ["C", "6j", 0.211, 0.422, 0.5], ["C", "6j", 0.3091, 0.6182, 0.5], ["O", "6h", 0.2494, 0, 0.5], ["O", "12k", 0.0753, 0.3487, 0.4369], ["O", "12k", 0.2386, 0.5498, 0.2244]], "relaxed_in": "r²SCAN+U+rVV10 (U = 1.4 eV on Ti)", "starting_structure": "a measured one from the Crystallography Open Database"}, "ground_state": {"method": "r²SCAN+U+rVV10", "program": "dft", "energy_above_hull_meV_per_atom": 64, "magnetic_order": "antiferromagnetic"}, "notes_on_the_results": {"notes": ["They are fitted to E = −Σ J e·e over pairs of unit vectors, so a positive J favours parallel spins. There are 5 couplings, out to 8.9 Å, which take in those of longer bonds. Of the couplings, 1 is too small to tell from none, and taken as none. The fit misses the energies by 0.01 meV per spin, where those energies span 9.3 meV per spin.", "All of one atom's couplings add up to: Ti +9.19 meV. In such a sum each counts as positive where it favours this order. In the model, parallel spins lie 9.3 meV per spin above this order, with the structure held.", "In the model this order is stable against every small turn, so no spiral, canting or other order lies lower."]}, "run_times": {"this_property": ["r²SCAN+U+rVV10 single point, 12 runs (spin-polarised): from 24 s (72 atoms, 3×3×3 k-mesh) to 66 s (144 atoms, 18 k-points) on 16 vCPUs (AMD EPYC), summing to 8.5 min.", "UppASD, classical Heisenberg Monte Carlo temperature scan with the model's ground state and spin waves (6 spins and 48 couplings per cell, supercells of some thousands of spins): 19 s on 16 vCPUs (AMD EPYC).", "Together these used 2.3 vCPU-hours."]}}